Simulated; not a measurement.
{"material": "amorphous SiO₂/largely crystalline HfO₂ with an oxide layer of 75% P and 25% Pa", "family": "dipole layers between amorphous silica and largely crystalline hafnia", "design": {"dopant": "P", "codopant": "Pa", "share": 25}, "added_cations_1e14_per_cm2": {"P": 5.44, "Pa": 1.81}, "method": "Learned potentials made this structure. NEP89 quenched the two films, and PET-MAD relaxed them, and then, with every mass set to 25 u, melted the middle of the stack at 5000 K, held it at 3200 K for 4.5 ps, cooled it to 1400 K in 9 ps and then to 100 K, and relaxed it. r²SCAN at 500 eV (PAW, Γ point, dipole correction) then relaxed it for up to 12 steps, towards 0.12 eV/Å. Atoms tagged 0 stayed where the potentials put them, and those tagged 2 moved as one body. The undoped stacks' and crystalline oxides' values were calculated beforehand in the DFT code, with the same PAW files. A threshold shift is the vacuum step of a blank, which is the same stack with a layer of HfO₂, less this stack's. In trials with P alone, no chain of bonds joined the silica to the hafnia in 3 of 16 cells. The shift of such a cell is that of two separate faces with the oxide between them, and not of a bonded gate stack.", "check_against_measurements": "This method missed its check: for six elements, differences between mean shifts were 0.32 V off, where 0.25 was allowed and predicting no change gives 0.44. That supports a large change's direction, and not its size. The other quantities are unchecked. No measured shift was compared for P. No measured shift was compared for Pa.", "limits": "There is no silicon channel, gate metal or fixed charge, and the layer was put at the interface by hand. The potentials have no explicit long-range electrostatics. PET-MAD's energies favour large dipoles more than r²SCAN's do, so it probably exaggerates differences between layers. The slab's free faces can set its gap. The melt's height is fixed by an assumed volume for each oxide, which the added thickness mostly repeats.", "note": "This is one small glass. Its step scatters from glass to glass by 0.6 to 1.2 V, depending on the layer, so only the mean of many is a prediction. A state's shares are as the DFT code divides it among the atoms, and another division would give other shares.", "zero_of_the_shifts": "The blank only adds HfO₂ to HfO₂, which should shift nothing, yet its vacuum step lies 0.26 ± 0.05 V from that of the stack with no layer, for an unknown cause. So the zero of these shifts is unsure by about that much, and those from the blank were mostly more negative than the measured ones.", "threshold_shift_of_all_cells_V": {"mean": -0.594, "standard_error": 0.094, "cells": 126, "mean_from_the_stack_with_no_layer": -0.326}, "r2SCAN": {"vacuum_step_hafnia_less_silica_eV": -0.668, "slab_gap_eV": 3.259, "highest_filled_state_shares": {"O": 0.95, "Si": 0.0, "Hf": 0.05, "P": 0.0, "Pa": 0.0}, "lowest_empty_state_shares": {"O": 0.14, "Si": 0.0, "Hf": 0.04, "P": 0.0, "Pa": 0.82}, "threshold_shift_V": 0.121, "largest_force_left_eV_per_angstrom": 0.06, "dopants": {"P": {"effective_coordination_number": 3.87, "oxygen_bond_angstrom": 1.537, "share_of_its_oxygens_on_Si": 0.29, "share_of_its_oxygens_on_Hf": 0.38}, "Pa": {"effective_coordination_number": 4.45, "oxygen_bond_angstrom": 2.121, "share_of_its_oxygens_on_Si": 0.0, "share_of_its_oxygens_on_Hf": 0.8}}, "Si_O_Si_bridges": 43, "oxygens_on_one_Si": 10, "O_O_bonds": 0}, "structure_from_the_learned_potentials": {"cell_angstrom": [10.5, 10.5, 30.0], "elements": "O O Si Si O O O O O Si O O O Si Si Si O O Si O Si O O Si O Si O Si O O O O O O O Si Si O Si O Si Si Si O O O Si Si O Si O O O O Si O O Si O O O O O O Si O O O O O Si O Hf O O O O Hf Hf Hf O O O O O Hf O Hf O Hf O O O O Hf Hf O O Hf O O O Hf Hf Hf O O O O Hf O O Hf O O Hf Hf O O O O O O O O Hf O Hf O O O O Hf O O O Hf Hf O Hf O O Hf O P O O O Pa O P O O O P O O O O O O O O O O O O P P Pa P O", "tags": "0101110001010011111010110011101101100000001000010100000110111011010100112212122211112121211122221212111212221122211211221221111211121221222112121111111111111111111111111111", "positions_angstrom": [[4.548, 9.423, 6.199], [9.95, 3.717, 9.156], [1.286, 8.733, 8.808], [0.772, 3.815, 10.129], [4.986, 4.338, 13.236], [3.117, 0.511, 9.858], [8.358, 1.677, 8.369], [8.595, 7.397, 7.663], [8.01, 4.345, 7.474], [7.98, 6.332, 11.734], [7.079, 8.586, 5.71], [1.27, 2.292, 10.603], [4.397, 6.359, 8.586], [4.321, 5.8, 7.09], [10.134, 8.917, 14.363], [3.74, 3.414, 13.74], [9.076, 8.824, 10.039], [0.364, 4.538, 11.521], [2.991, 7.257, 12.217], [0.946, 1.65, 8.351], [9.334, 7.424, 9.178], [2.76, 8.645, 8.121], [5.884, 1.17, 9.55], [5.123, 5.403, 12.038], [8.089, 6.135, 5.483], [7.242, 4.876, 6.13], [7.686, 7.924, 12.02], [4.31, 1.54, 9.622], [8.41, 7.872, 18.762], [6.336, 0.711, 5.227], [8.806, 6.315, 10.282], [4.502, 6.812, 12.582], [6.229, 2.314, 7.267], [0.357, 4.751, 14.232], [2.837, 7.194, 10.582], [0.662, 1.818, 6.741], [0.393, 9.435, 6.134], [3.767, 2.085, 8.201], [6.037, 2.273, 5.669], [2.039, 2.406, 6.165], [8.977, 3.139, 7.938], [6.831, 1.205, 8.267], [1.548, 0.942, 9.712], [0.237, 0.528, 5.834], [6.647, 10.227, 7.646], [4.456, 2.57, 5.528], [3.451, 2.866, 6.784], [8.694, 9.107, 11.598], [1.895, 8.942, 5.692], [3.293, 5.811, 9.767], [9.952, 2.892, 6.656], [6.951, 3.549, 5.158], [3.434, 4.455, 7.066], [9.718, 8.455, 5.54], [8.378, 7.651, 6.075], [4.201, 4.957, 10.787], [2.01, 4.785, 9.491], [3.227, 8.516, 6.547], [4.98, 10.43, 11.995], [2.771, 8.701, 13.002], [4.393, 2.306, 11.089], [3.613, 6.975, 6.219], [8.537, 5.741, 13.135], [6.601, 5.554, 11.458], [6.135, 9.835, 6.149], [1.854, 6.3, 12.814], [0.512, 7.299, 8.985], [2.873, 7.603, 15.237], [0.296, 9.447, 7.747], [5.799, 5.492, 6.524], [1.203, 4.801, 12.884], [1.064, 9.885, 9.986], [1.435, 0.155, 23.313], [5.27, 8.909, 22.834], [6.394, 3.706, 21.198], [0.066, 0.159, 24.786], [1.081, 6.969, 21.167], [9.272, 1.904, 24.413], [1.434, 7.155, 23.312], [9.272, 8.903, 24.416], [1.444, 2.102, 19.185], [4.995, 1.82, 16.927], [2.739, 0.077, 17.655], [7.056, 1.88, 19.007], [5.315, 7.158, 24.792], [5.383, 9.001, 20.697], [8.126, 0.154, 24.841], [10.092, 5.219, 20.782], [2.547, 1.905, 23.029], [2.246, 7.158, 19.598], [6.7, 10.019, 16.252], [4.267, 1.868, 13.482], [0.067, 7.158, 24.786], [8.126, 3.655, 24.84], [4.019, 8.903, 24.417], [6.683, 7.155, 23.318], [4.936, 3.743, 19.134], [0.019, 5.411, 22.828], [4.535, 3.745, 16.891], [7.795, 1.905, 23.029], [2.465, 6.935, 17.581], [6.421, 0.133, 21.223], [9.276, 5.647, 14.979], [1.434, 3.655, 23.312], [2.63, 0.059, 19.571], [8.126, 7.154, 24.842], [5.315, 0.157, 24.79], [7.795, 5.406, 23.028], [9.09, 9.791, 15.289], [2.875, 3.55, 19.802], [7.797, 8.904, 23.03], [5.315, 3.657, 24.792], [4.019, 5.404, 24.418], [10.06, 7.424, 14.887], [9.678, 2.558, 18.615], [4.02, 1.904, 24.418], [4.614, 10.408, 17.02], [6.218, 7.242, 21.096], [0.02, 8.909, 22.829], [5.269, 5.41, 22.834], [4.921, 10.274, 19.111], [0.066, 3.656, 24.784], [2.874, 3.656, 24.84], [1.074, 8.858, 19.28], [2.417, 3.728, 12.89], [5.583, 5.391, 20.421], [3.443, 8.63, 20.341], [6.684, 0.154, 23.318], [1.3, 0.293, 21.173], [7.272, 0.375, 14.019], [0.902, 5.152, 19.121], [2.874, 0.154, 24.84], [10.417, 1.901, 20.649], [0.019, 1.91, 22.827], [2.548, 8.905, 23.026], [3.589, 5.631, 20.219], [9.271, 5.405, 24.414], [6.683, 3.655, 23.318], [5.268, 1.91, 22.834], [0.64, 3.685, 17.794], [4.538, 8.261, 17.047], [2.874, 7.155, 24.839], [5.731, 1.924, 20.449], [2.547, 5.405, 23.027], [2.655, 9.003, 14.528], [3.618, 9.998, 15.062], [6.484, 6.151, 18.704], [4.35, 5.849, 16.359], [9.775, 8.752, 20.555], [6.522, 4.024, 16.451], [7.818, 0.18, 15.51], [9.255, 3.496, 21.025], [1.375, 3.693, 21.224], [8.743, 5.318, 18.995], [4.996, 1.367, 12.215], [8.004, 0.094, 11.654], [9.699, 4.155, 16.486], [9.856, 9.138, 12.772], [9.049, 6.964, 21.148], [3.713, 1.758, 20.356], [8.159, 6.333, 16.763], [8.283, 1.491, 16.08], [6.504, 1.964, 12.32], [3.438, 3.511, 15.275], [1.173, 9.452, 14.718], [8.946, 2.065, 13.011], [9.269, 0.22, 20.387], [7.962, 6.486, 18.28], [3.635, 7.136, 16.616], [7.883, 3.148, 17.626], [7.812, 1.197, 12.753], [2.67, 3.796, 17.79]]}, "structure_after_r2SCAN": {"cell_angstrom": [10.5, 10.5, 30.0], "elements": "O O Si Si O O O O O Si O O O Si Si Si O O Si O Si O O Si O Si O Si O O O O O O O Si Si O Si O Si Si Si O O O Si Si O Si O O O O Si O O Si O O O O O O Si O O O O O Si O Hf O O O O Hf Hf Hf O O O O O Hf O Hf O Hf O O O O Hf Hf O O Hf O O O Hf Hf Hf O O O O Hf O O Hf O O Hf Hf O O O O O O O O Hf O Hf O O O O Hf O O O Hf Hf O Hf O O Hf O P O O O Pa O P O O O P O O O O O O O O O O O O P P Pa P O", "tags": "0101110001010011111010110011101101100000001000010100000110111011010100112212122211112121211122221212111212221122211211221221111211121221222112121111111111111111111111111111", "positions_angstrom": [[4.548, 9.423, 6.199], [9.945, 3.719, 9.148], [1.286, 8.733, 8.808], [0.767, 3.818, 10.114], [5.002, 4.399, 13.18], [3.108, 0.521, 9.866], [8.358, 1.677, 8.369], [8.595, 7.397, 7.663], [8.01, 4.345, 7.474], [7.977, 6.383, 11.671], [7.079, 8.586, 5.71], [1.246, 2.293, 10.603], [4.397, 6.359, 8.586], [4.321, 5.8, 7.09], [10.185, 8.992, 14.262], [3.741, 3.477, 13.645], [9.08, 8.852, 9.974], [0.354, 4.581, 11.478], [2.997, 7.304, 12.127], [0.946, 1.65, 8.351], [9.342, 7.44, 9.154], [2.76, 8.645, 8.121], [5.877, 1.165, 9.54], [5.128, 5.461, 11.983], [8.089, 6.135, 5.483], [7.242, 4.876, 6.13], [7.686, 7.974, 11.956], [4.308, 1.538, 9.617], [8.401, 7.992, 18.553], [6.336, 0.711, 5.227], [8.81, 6.334, 10.24], [4.512, 6.881, 12.496], [6.229, 2.314, 7.267], [0.408, 4.8, 14.177], [2.818, 7.21, 10.502], [0.662, 1.818, 6.741], [0.393, 9.435, 6.134], [3.767, 2.085, 8.201], [6.037, 2.273, 5.669], [2.039, 2.406, 6.165], [8.977, 3.139, 7.938], [6.831, 1.205, 8.267], [1.537, 0.944, 9.718], [0.237, 0.528, 5.834], [6.647, 10.227, 7.646], [4.456, 2.57, 5.528], [3.451, 2.866, 6.784], [8.691, 9.156, 11.523], [1.895, 8.942, 5.692], [3.277, 5.806, 9.736], [9.952, 2.892, 6.656], [6.951, 3.549, 5.158], [3.434, 4.455, 7.066], [9.718, 8.455, 5.54], [8.378, 7.651, 6.075], [4.194, 4.978, 10.759], [2.009, 4.767, 9.457], [3.227, 8.516, 6.547], [5.012, 10.484, 11.981], [2.761, 8.778, 12.83], [4.403, 2.342, 11.056], [3.613, 6.975, 6.219], [8.552, 5.783, 13.052], [6.599, 5.609, 11.392], [6.135, 9.835, 6.149], [1.88, 6.34, 12.74], [0.512, 7.299, 8.985], [2.92, 7.69, 15.041], [0.296, 9.447, 7.747], [5.799, 5.492, 6.524], [1.229, 4.846, 12.817], [1.061, 9.883, 9.987], [1.446, 0.238, 23.06], [5.281, 8.992, 22.581], [6.41, 3.783, 20.953], [0.078, 0.242, 24.533], [1.111, 7.059, 20.888], [9.283, 1.987, 24.161], [1.446, 7.238, 23.059], [9.283, 8.986, 24.163], [1.491, 2.168, 18.938], [5.013, 1.908, 16.647], [2.773, 0.172, 17.404], [7.069, 1.959, 18.77], [5.326, 7.241, 24.539], [5.43, 9.073, 20.451], [8.138, 0.237, 24.589], [10.106, 5.326, 20.527], [2.558, 1.988, 22.777], [2.316, 7.249, 19.356], [6.754, 10.051, 16.117], [4.309, 1.938, 13.444], [0.079, 7.24, 24.534], [8.138, 3.738, 24.588], [4.031, 8.986, 24.164], [6.695, 7.238, 23.065], [4.974, 3.825, 18.903], [0.031, 5.494, 22.576], [4.6, 3.84, 16.704], [7.806, 1.988, 22.777], [2.518, 6.936, 17.348], [6.429, 0.211, 20.978], [9.309, 5.728, 14.874], [1.446, 3.738, 23.06], [2.66, 0.158, 19.316], [8.137, 7.237, 24.59], [5.327, 0.24, 24.538], [7.807, 5.489, 22.776], [9.157, 9.853, 15.212], [2.899, 3.645, 19.595], [7.809, 8.987, 22.777], [5.327, 3.74, 24.54], [4.03, 5.487, 24.166], [10.144, 7.486, 14.744], [9.738, 2.62, 18.387], [4.031, 1.986, 24.166], [4.658, 10.504, 16.803], [6.242, 7.315, 20.859], [0.032, 8.992, 22.577], [5.28, 5.492, 22.582], [4.937, 10.4, 18.878], [0.078, 3.739, 24.532], [2.886, 3.739, 24.588], [1.133, 8.925, 19.011], [2.438, 3.766, 12.758], [5.605, 5.466, 20.196], [3.499, 8.711, 20.083], [6.696, 0.237, 23.066], [1.295, 0.342, 20.903], [7.351, 0.394, 13.892], [0.917, 5.15, 18.868], [2.886, 0.237, 24.588], [10.423, 1.998, 20.408], [0.031, 1.993, 22.575], [2.56, 8.988, 22.773], [3.613, 5.709, 19.99], [9.282, 5.488, 24.162], [6.694, 3.738, 23.065], [5.28, 1.993, 22.582], [0.739, 3.692, 17.535], [4.551, 8.337, 16.882], [2.885, 7.238, 24.587], [5.747, 1.996, 20.209], [2.558, 5.488, 22.775], [2.691, 9.093, 14.356], [3.682, 10.077, 14.852], [6.487, 6.249, 18.47], [4.434, 5.941, 16.085], [9.88, 8.876, 20.316], [6.591, 4.11, 16.285], [7.873, 0.231, 15.395], [9.276, 3.602, 20.778], [1.386, 3.754, 20.982], [8.742, 5.433, 18.769], [5.031, 1.422, 12.184], [8.003, 0.147, 11.522], [9.708, 4.22, 16.335], [9.858, 9.222, 12.682], [9.106, 7.107, 20.889], [3.727, 1.849, 20.129], [8.177, 6.453, 16.556], [8.304, 1.561, 15.943], [6.534, 2.026, 12.256], [3.38, 3.609, 15.162], [1.22, 9.553, 14.579], [8.997, 2.104, 12.857], [9.261, 0.316, 20.227], [7.961, 6.61, 18.071], [3.691, 7.199, 16.4], [7.956, 3.25, 17.458], [7.852, 1.242, 12.636], [2.744, 3.879, 17.602]]}, "run_times": ["melt and quench of 2 cells with the learned potential PET-MAD, 64 runs (172 atoms): 2,131 to 17,304 s each on 4 vCPUs (AMD EPYC, Intel Xeon).", "r²SCAN relaxation, 128 runs (172 atoms): 285 to 2,963 s each on 16 vCPUs (AMD EPYC, Intel Xeon).", "HSE06 single point, 4 runs (172 atoms): 396 to 627 s each on 16 vCPUs (AMD EPYC)."]}